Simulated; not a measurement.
{"title": "On bare bixbyite Y₂O₃(111), In(CH₃)₃ converts the oxide: one Y atom leaves with CH₃ ligands, and the rest of the reagent stays", "sort": "conversion", "process": "A model of a step in thermal atomic layer etching. Materials and reagents are varied systematically, so this pair needn't be a known or workable etch.", "surface": "bare bixbyite Y₂O₃(111). The reacting atom is one of the top Y atoms, chosen for its low coordination. It starts with 5 O as neighbours.", "notation": "Each energy is that of its equation's right side less the left, so it's negative where energy is released. What isn't in square brackets is a gas.", "series": [{"series": "On oxides, In(CH₃)₃ converts the oxide: a metal atom leaves with CH₃ ligands, and the rest of the reagent stays", "what_changes": "the surface", "here": "bare bixbyite Y₂O₃(111)"}, {"series": "On bare bixbyite Y₂O₃(111), a reagent converts the oxide: one Y atom leaves with CH₃ ligands, and the rest of the reagent stays", "what_changes": "the reagent", "here": "In(CH₃)₃"}, {"series": "On bare bixbyite Y₂O₃(111), M(CH₃)₃ converts the oxide: one Y atom leaves with CH₃ ligands, and the rest of the reagent stays", "what_changes": "the central atom M", "here": "In"}], "method": {"slab": "The slab was cut from the bulk crystal, with 3 trilayers, of which the lowest is held. Its back is bare and relaxed. For this record DFT relaxed all but the 40 held atoms of the slab's 120 (Y₄₈O₇₂), in a periodic cell of 14.97 by 14.97 Å at 120° (1.94 nm²) that is 27.5 Å high.", "dft": "Plane-wave PAW DFT in our DFT code, with a cutoff of 570 eV (around which the plane waves fade out), the Γ point alone, Gaussian smearing of 0.02 eV and a dipole correction. Each gas is one molecule in a box, at the same cutoff. Structures were converged on r²SCAN+rVV10's own forces, to 0.03 eV/Å unless a doubt says otherwise, by our optimiser, in which a learned potential only chooses the next point. Each energy is then a single point with a search for lower electronic states, magnetic ones included. The values in HSE06-D3(BJ), rev-vdW-DF2, RPBE and ωB97M-V are such single points on r²SCAN+rVV10's structures, and not those methods' own minima or saddles. RPBE has no dispersion term, so can put a state that dispersion binds, as it does a large adsorbed molecule, far too high.", "search": "Each changed surface was searched with the potential PET-MAD-S 1.6, learned from r²SCAN without spin, with D3(BJ) added, in 432 relaxations from random starts, short hot dynamics, ligands placed anew and hops of anions. Only forms in which every ligand is whole and bonded to some metal atom or the new centre, and no other metal atom has moved by over 1.6 Å, were counted. Those counts include a deeper search, from new starts and with more moves of anions, for the surface with 1 In in place of its Y atom. Molecules' shapes and spins were searched with the learned potential OrbMol-v2. DFT relaxed the lowest one or few of each, and its own lowest is given. A lower form may exist."}, "known_errors": ["This sort of step hasn't been checked against measurements on surfaces.", "A search with twice the effort and another seed led DFT to a form of one of the changed surfaces over 0.1 eV lower in 11 of 46 repeated cases (by up to 1.33 eV). Those repeats were made without any deeper search. On halides, slabs with 1.5 to 2.1 times the atoms changed 12 cases' energies by 0.076 eV on average (2.1% of their mean size), and by at most 0.22. VASP, on the same structures and where it found the same total moments, changed 26 cases' energies by 0.035 eV on average (1.3% of their mean size), and by at most 0.18. A finer k-mesh changed 24 cases' energies by 0.007 eV on average (0.2% of their mean size), and by at most 0.08.", "With two or more ligands on the atom, one search alone can miss a far lower form. ", "Molecules and crystals passed our check of the changes between like cases, against measured or tabulated enthalpies, which include the vibrations that these energies lack. r²SCAN+rVV10's mean errors, with their shares of the enthalpies' mean size, were 0.17 eV (5%) for 19 sublimations of halides, 0.10 eV (9%) for 13 gaseous dimers and adducts, 0.31 eV (33%) for 9 gas reactions that each exchange two to four F for Cl (half of it from InF₃ alone) and 0.33 eV (35%) for 4 reactions that form gaseous acetylacetonates. In the first two groups its values mostly lie above the enthalpies. On r²SCAN+rVV10's structures the four shares were 4, 8, 50 and 52% in HSE06-D3(BJ); 11, 10, 39 and 46% in rev-vdW-DF2; 43, 42, 41 and 53% in RPBE; 4, 5, 35 and 24% in ωB97M-V.", "Energies are electronic ones, extrapolated to no smearing, with no zero-point, thermal or entropy terms and no spin–orbit coupling. They hold for this slab and coverage, and the slab's size wasn't varied for this case.", "These are differences between minima. No barrier was calculated, nor any decomposition of the ligands, and each gas is the one written molecule, though some would condense or form larger ones.", "A conversion counts from the free reagent and the bare surface, so it includes the binding of all that stays. The merely adsorbed reagent may lie far lower, so a negative value doesn't show that the oxide is etched."], "values": [{"quantity": "energy of the conversion", "definition": "[the starting surface] + In(CH₃)₃ → [the surface with 1 In in place of its Y atom] + Y(CH₃)₃", "eV": {"r²SCAN+rVV10": 5.08, "HSE06-D3(BJ)": 5.3, "rev-vdW-DF2": 5.16, "RPBE": 4.95, "ωB97M-V": 5.31}, "agreement": "The 4 methods with dispersion agree on the sign, and span 0.23 eV, or 5% of r²SCAN+rVV10's value. RPBE, without dispersion, has the same sign as r²SCAN+rVV10."}], "states": {"about": "All of these are r²SCAN+rVV10's, unless a key names another method. An atom's number is its place in the cell, and a bonded neighbour is any atom within about 1.3 times the sum of the covalent radii. A slab's gap and edges are those of the whole thin slab at its k-points, surface states and underside included, so they aren't the material's own. Where a molecule has no bound empty level, its LUMO is a state of its box. The dipole is the whole cell's, and is positive where its positive end is on top. Numbers differ from state to state. Positions are those of the reacting atom, its ligands and their bonded neighbours, or of the atoms around a vacancy, with the vacuum along +z.", "each": [{"state": "the starting surface", "formula": "Y₄₈O₇₂", "bonded_neighbours_Å": {"Y106": "O115 2.18, O80 2.20, O111 2.24, O109 2.24, O88 2.40"}, "bonds_that_tie_it_to_the_surface_Å": {"Y106": [2.18, 2.2, 2.24, 2.24, 2.4]}, "bader_charges_e": {"Y106": 2.19}, "gap_eV": {"r²SCAN+rVV10": 3.51, "HSE06-D3(BJ)": 4.38}, "band_edges_from_the_vacuum_eV": {"r²SCAN+rVV10": {"highest_filled": -5.7, "lowest_empty": -2.19}, "HSE06-D3(BJ)": {"highest_filled": -6.37, "lowest_empty": -1.99}}, "dipole_e_Å": 0.0, "positions_Å": "O80 9.28 3.36 11.06; O88 9.46 0.75 12.39; Y106 9.36 3.00 13.22; O109 7.29 2.23 13.59; O111 9.39 5.20 13.59; O115 11.37 2.33 13.72"}, {"state": "In(CH₃)₃", "formula": "InC₃H₉", "bonded_neighbours_Å": {"In1": "C2 2.17, C6 2.17, C10 2.17"}, "bader_charges_e": {"In1": 1.23, "C10": -0.38}}, {"state": "the surface with 1 In in place of its Y atom", "formula": "InY₄₇O₇₂", "bonded_neighbours_Å": {"In120": "O114 2.09, O108 2.13, O80 2.14, O110 2.14, O88 2.46"}, "bonds_that_tie_it_to_the_surface_Å": {"In120": [2.09, 2.13, 2.14, 2.14, 2.46]}, "bader_charges_e": {"In120": 1.87}, "gap_eV": {"r²SCAN+rVV10": 3.45, "HSE06-D3(BJ)": 4.33}, "band_edges_from_the_vacuum_eV": {"r²SCAN+rVV10": {"highest_filled": -5.68, "lowest_empty": -2.23}, "HSE06-D3(BJ)": {"highest_filled": -6.34, "lowest_empty": -2.01}}, "dipole_e_Å": -0.01, "positions_Å": "O80 9.27 3.36 11.03; O88 9.47 0.69 12.35; O108 7.39 2.30 13.53; O110 9.38 5.12 13.52; O114 11.29 2.40 13.62; In120 9.36 3.01 13.14"}, {"state": "Y(CH₃)₃", "formula": "YC₃H₉", "bonded_neighbours_Å": {"Y1": "C6 2.33, C10 2.33, C2 2.33"}, "bader_charges_e": {"Y1": 1.97, "C2": -0.55, "C6": -0.55, "C10": -0.55}, "homo_lumo_gap_eV": {"r²SCAN+rVV10": 3.41, "HSE06-D3(BJ)": 3.9}, "positions_Å": "Y1 9.30 8.44 9.01; C2 7.37 7.20 9.49; H3 7.43 6.64 10.43; H4 6.53 7.90 9.60; H5 7.08 6.49 8.71; C6 9.71 9.83 10.83; H7 9.95 9.31 11.77; H8 10.51 10.57 10.66; H9 8.80 10.41 11.03; C10 8.83 9.79 7.17; H11 9.60 10.55 6.96; H12 8.64 9.25 6.24; H13 7.91 10.35 7.39"}]}, "run_times": ["r²SCAN+rVV10 relaxation in our DFT code, with the learned potential PET-MAD choosing the steps, 2 runs (120 atoms): 65 to 109 s each on 16 vCPUs (AMD EPYC, Intel Xeon).", "r²SCAN+rVV10 single point in our DFT code, with a search for lower electronic states, 2 runs (120 atoms): 198 to 334 s each on 16 vCPUs (AMD EPYC, Intel Xeon).", "search for low forms with the learned potential PET-MAD and D3(BJ), 4 runs (120 to 122 atoms): 1,667 to 3,772 s each on 16 vCPUs (AMD EPYC).", "search for low forms with the learned potential PET-MAD and D3(BJ) (120 atoms): 2,345 s on 32 vCPUs (AMD EPYC).", "rev-vdW-DF2 single point in our DFT code, with a search for lower electronic states, 2 runs (120 atoms): 75 to 290 s each on 16 vCPUs (AMD EPYC, Intel Xeon).", "RPBE single point in our DFT code, with a search for lower electronic states, 2 runs (120 atoms): 60 to 84 s each on 16 vCPUs (AMD EPYC, Intel Xeon).", "HSE06-D3(BJ) single point in our DFT code, with a search for lower electronic states (120 atoms): 18 s on one H200.", "ωB97M-V single point in our DFT code, with a search for lower electronic states (120 atoms): 44 s on one H200.", "search for a molecule's low forms with the learned potential OrbMol-v2, 2 runs (13 atoms): 16 to 22 s each on 8 vCPUs (AMD EPYC, Intel Xeon).", "r²SCAN+rVV10 relaxation of a molecule in our DFT code, with the learned potential OrbMol-v2 choosing the steps, 2 runs (13 atoms): 21 to 32 s each on 16 vCPUs (AMD EPYC).", "r²SCAN+rVV10 single point of a molecule in our DFT code, with a search for lower electronic states, 2 runs (13 atoms): 53 to 58 s each on 8 vCPUs (AMD EPYC).", "rev-vdW-DF2 single point of a molecule in our DFT code, with a search for lower electronic states, 2 runs (13 atoms): 32 to 47 s each on 8 vCPUs (AMD EPYC).", "RPBE single point of a molecule in our DFT code, with a search for lower electronic states, 2 runs (13 atoms): 19 to 24 s each on 8 vCPUs (AMD EPYC, Intel Xeon).", "HSE06-D3(BJ) single point of a molecule in our DFT code, with a search for lower electronic states, 2 runs (13 atoms): 9 to 15 s each on one H200.", "ωB97M-V single point of a molecule in our DFT code, with a search for lower electronic states, 2 runs (13 atoms): 17 to 29 s each on one H200.", "HSE06-D3(BJ) single point in our DFT code, with a search for lower electronic states (120 atoms): 22 s on one H100.", "ωB97M-V single point in our DFT code, with a search for lower electronic states (120 atoms): 57 s on one H100."]}